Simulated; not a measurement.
{"formula": "Sr2RhIrSi2", "space_group": "P-4m2", "property": "optical response and colour of a metal", "method": {"name": "r²SCAN+rVV10", "program": "dft", "known_error": "In our tests on 21 metals, its reflectance near 633 nm missed the measured one by 4 percentage points in the median, but by 19 to 28 in copper, TiN and AuAl₂, and in an earlier test by 38 in VN."}, "notes": ["The spectrum is that of independent particles, without local fields or spin–orbit coupling. The free electrons' damping isn't calculated, but taken as 0.1 eV. The transitions between bands are smeared by 0.1 eV, and their lifetimes, which would smooth peaks and dips, are left out.", "A reflectance is a flat surface's at normal incidence, and the colour is that of its mirror reflection in daylight. They and ε are means over polarisations. The film is free-standing and has that mean ε, and the sunlight is AM1.5G. The sphere is far smaller than the wavelength, and a value for a range is a mean over photon energy. The dip is the lowest clear local minimum from 390 to 750 nm, and its place is only rough.", "Local fields would change ε most for light polarised perpendicular to its layers.", "The lowest plasmon is taken as the first energy at which ε₁ rises through zero with an ε₂ under 2, or under 5 if that zero is sharp. The strongest peak of energy loss can lie far higher. Over 8 eV ε₁ often grazes zero, so the plasmon can be many eV wide, and another zero could have counted. Its energy hasn't been tested against measurement."], "values": {"unscreened_plasma_energy_of_free_electrons_eV": 3.49, "least_unscreened_plasma_energy_over_polarisations_eV": 3.19, "polarisation_of_plasmon_and_onset": "along c", "lowest_plasmon_eV": 12.34, "interband_onset_eV": null, "reflectance_percent": {"450 nm": 33, "550 nm": 42, "633 nm": 48, "650 nm": 50}, "permittivity_at_633_nm": {"ε1": -2.1, "ε2": 11}, "dip_in_reflectance": {"wavelength_nm": 410, "reflectance_percent": 28}, "interband_ε2": {"0.5 eV": 11, "0.75 eV": 18, "1 eV": 24, "1.25 eV": 15, "1.5 eV": 15, "2 eV": 9.9, "3 eV": 6.0, "5 eV": 4.1}, "plasmonic_quality_−ε1/ε2_at_633_nm": 0.19, "colour_CIELAB": {"L*": 71, "a*": 1, "b*": 12, "C*": 12}, "sunlight_absorbed_by_an_opaque_piece_percent": 52, "daylight_through_a_10_nm_film_percent": 44, "width_of_hyperbolic_range_eV": 0.0, "absorption_of_a_small_sphere_in_water_um2_per_um3": {"400 to 700 nm": 25, "700 to 1350 nm": 8.5}, "mean_interband_ε2_from_800_to_2500_nm": 17}, "structure": {"cell": {"a": 4.077, "c": 8.737}, "sites": [["Sr", "2g", 0, 0.5, 0.3072], ["Rh", "1a", 0, 0, 0], ["Ir", "1b", 0.5, 0.5, 0], ["Si", "2g", 0, 0.5, 0.8597]], "relaxed_in": "r²SCAN+rVV10", "starting_structure": "a calculated one from the Open Quantum Materials Database"}, "ground_state": {"method": "r²SCAN+rVV10", "program": "dft", "energy_above_hull_meV_per_atom": 0, "magnetic_order": "none"}, "notes_on_the_results": {"notes": ["The free electrons' plasma energy is 3.49 eV (3.2 across c and 4.0 along c). The plasmon is given for light polarised along c, where the crystal conducts best. That polarisation's ε₁ first rises through zero at 2.55 eV, but with an ε₂ of 2.5 that is too damped to count as a plasmon. With such a loss a zero counts only if its width is under a fifth of its energy, and this one's width is 0.61 eV. The lowest zero that is sharp, or has little loss, is the plasmon at 12.34 eV.", "Up to 8 eV, the mean ε₂ of the transitions between bands has local peaks of 24 at 1.0 eV and 8.2 at 3.5 eV. For light polarised along c, the ε₂ of the transitions between bands is already over 1 at 0.3 eV, the lowest energy that is looked at, so no onset is given. A clear window, in which it stays under 1 just above the plasmon, is looked for only where the plasmon lies under 5 eV.", "At 633 nm, depending on the polarisation, it reflects 50% across c and 46% along c, a contrast of 4 points.", "Between 0.5 and 5 eV, a small sphere of it in water absorbs with its most prominent peak at 4.88 eV, where its cross-section for each volume is 80 μm² per μm³ and ε is −1.5 + 4.0i for the polarisation that absorbs most. The sphere's plasmon needs ε₁ near −3.5 and a small ε₂.", "From 3.56 eV to 5.38 eV, ε₁ is negative for one polarisation and positive for another, and that is the widest of several such stretches. But to count as hyperbolic it has to be larger in size than ε₂ in both, and no such range is 0.05 eV wide. Within that stretch it comes nearest at 4.76 eV, where ε is −1.9 + 4.6i across c and 3.2 + 4.9i along c."]}, "run_times": {"this_property": ["r²SCAN+rVV10 single point with independent-particle optics (6 atoms, 432 k-points, 93 bands, k·p interpolation between the k-points): 66 s on 4 vCPUs (AMD EPYC)."]}}